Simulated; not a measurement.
{"formula": "BaBi2", "space_group": "C2/m", "property": "orbital make-up of the electronic states", "method": {"name": "r²SCAN+rVV10, with Löwdin's projections of the states", "program": "our DFT code", "known_error": "In our tests on 61 crystals, our DFT code and VASP agreed within 0.05 eV on a centre and 1 point on a share nine times in ten, but another choice of orbitals often changes a share by 10 to 60% of itself, and typically moves a centre by 0.1 eV, or by 0.3 for an early metal's d and 0.7 for a metal's p."}, "notes": ["Our DFT code projects the states on free atoms' orbitals, made orthogonal by Löwdin's method, and our own script averages over energy, so counts and shares are approximate.", "A shell's centre is the mean energy of the middle 80% of its filled states, over all its element's atoms, and its marks are the means around their 10% and 90% points. Its count includes its share of the bonds, so a formally empty shell has one too.", "Energies are from the Fermi level, and states are counted down to −17 eV. A shell may have gaps between its marks, so its centre is a mean and needn't be a level. Weight in a distant band can pull a mark far out, and the centre too.", "Densities of states are of both spins, and are converged to about 5%, except beside narrow peaks and in dips. Those at the Fermi level are averaged over about 0.1 eV, so beside a steep edge they take in its tail.", "The rest of the states lies in shells that aren't named, such as most elements' outer s, or in no orbital, as between the atoms. Most metals' empty p shells aren't projected on, so their neighbours' counts and shares take in part of that weight.", "The empty d shell of Ba is projected on for the shares, and not for the counts.", "The d shell of Ba is wide enough to take in part of the neighbours' states, so its weight at the Fermi level can be too high.", "These states are calculated without spin–orbit coupling, which would split Ba 5p and Bi 6p."], "structure": {"cell": {"a": 12.863, "b": 5.207, "c": 7.101, "beta": 99.48}, "sites": [["Ba", "4i", 0.1277, 0, 0.3109], ["Bi", "4i", 0.1986, 0, 0.8484], ["Bi", "4i", 0.4302, 0, 0.2998]], "relaxed_in": "r²SCAN+rVV10", "starting_structure": "a calculated one from the Open Quantum Materials Database"}, "values": {"filled_shells": {"Ba 5p": {"electrons_per_atom": 6.0, "centre_eV": -14.15, "lower_mark_eV": -14.3, "upper_mark_eV": -13.8}, "Bi 6s": {"electrons_per_atom": 1.9, "centre_eV": -10.69, "lower_mark_eV": -12.2, "upper_mark_eV": -7.2}, "Bi 6p": {"electrons_per_atom": 3.7, "centre_eV": -2.26, "lower_mark_eV": -5.5, "upper_mark_eV": -0.6}}, "states_at_the_fermi_level_per_eV_per_atom": 0.47, "mean_states_per_eV_per_atom_in_ranges_from_the_fermi_level": {"−1.5 to 0 eV": 0.55, "−0.3 to 0 eV": 0.41, "0 to 0.3 eV": 0.44, "0 to 1.5 eV": 0.43}, "shares_at_the_fermi_level_percent": {"Bi 6p": 72, "Ba 5d": 19, "Bi 6s": 5, "the rest": 5}, "states_at_the_fermi_level_per_eV_per_atom_of_its_element": {"Ba 5d": 0.26, "Bi 6s": 0.034, "Bi 6p": 0.51}}, "ground_state": {"method": "r²SCAN+rVV10", "program": "our DFT code", "energy_above_hull_meV_per_atom": 87, "magnetic_order": "none"}, "notes_on_the_results": {"notes": ["Within 1.5 eV of the Fermi level the density of states, per eV and atom and averaged over about 0.1 eV, is highest (0.72) at the lower end of that range. Within 1.5 eV of the Fermi level it is lowest (0.20) at +0.55 eV.", "The remaining notes are on the crystal's structure and ground state.", "The crystal lies 87 meV per atom above another structure of this formula, one built by analogy with a form of BaSb₂, in space group P2_1/m."]}, "run_times": {"this_property": ["Our DFT code, r²SCAN+rVV10 single point with density of states, 2 runs (6 atoms, 320 k-points, 1,960-point k-mesh for the density of states): 2.1 min each on 16 vCPUs (Intel Xeon).", "Of these, the runs added for the analysis of the shells (methods run: r²SCAN+rVV10) used 34 vCPU-minutes.", "Of these, the runs added for the analysis of the Fermi level (methods run: r²SCAN+rVV10) used 33 vCPU-minutes.", "A calculation may also rest on runs that weren't added for it."]}}